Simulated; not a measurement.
{"formula": "YPd2Sb", "space_group": "Fm-3m", "property": "core-level shift in X-ray photoemission", "of": {"line": "Sb 3d", "reference": "antimony, in space group 166"}, "method": {"name": "r²SCAN without spin–orbit coupling, with a core electron lifted to the Fermi level on one atom in a supercell of 32 atoms, and the valence electrons relaxed (ΔSCF). Our own script subtracts the reference crystal's result", "program": "VASP 6.6.1", "known_error": "In our tests on 43 lines of metals it missed the measured shifts by 0.3 eV on average, and Pd's and Pt's in intermetallics were about 0.6 too high."}, "notes": ["A positive shift is a higher binding energy than the reference's. The initial-state part is from the level's depth in the ground state, and the screening part is positive where the hole is screened less well than in the reference. Satellites, vibrations and surfaces are left out.", "The level's depth is from the crystal's own cell, and the screening part from two runs of the supercell with the same settings, with the hole and without. There the hole's atom is a species of its own, and the others may have softer PAW files.", "The reference was calculated at its measured structure."], "structure": {"cell": {"a": 6.773}, "sites": [["Y", "4a", 0, 0, 0], ["Pd", "8c", 0.25, 0.25, 0.25], ["Sb", "4b", 0.5, 0.5, 0.5]], "relaxed_in": "r²SCAN", "starting_structure": "a calculated one from the Materials Cloud three-dimensional crystals database, as copied in the data set Massive Atomic Diversity"}, "values": {"binding_energy_from_the_fermi_level_eV": 528.18, "binding_energy_shift_eV": -0.02, "initial_state_part_eV": -0.17, "screening_part_eV": 0.15, "counted_from": "the Fermi level", "reference_counted_from": "the Fermi level"}, "ground_state": {"method": "r²SCAN", "program": "our DFT code", "energy_above_hull_meV_per_atom": 120, "magnetic_order": "none"}, "run_times": {"this_property": ["VASP, r²SCAN ground state with its core levels, 2 runs: 45 s (4 atoms, 14×14×14 k-mesh) and 48 s (2 atoms, 3,584 k-points) on 16 vCPUs.", "VASP, r²SCAN ΔSCF core-level binding energy from a ground state and a core-hole run, 2 runs (32 atoms): 2.2 min (3×3×3 k-mesh) and 3.9 min (4×4×4 k-mesh) on 16 vCPUs.", "Together these used 2.0 vCPU-hours.", "Its runs, timed or not, include those on its reference."]}}